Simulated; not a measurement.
{"formula": "BaZn2O3", "space_group": "Immm", "property": "relaxed structure and formation energy", "method": {"name": "r²SCAN", "program": "dft", "known_error": "On oxides and halides in our tests, it missed measured formation enthalpies by 0.07 eV per atom and volumes by 1% on average. Its competing phases and elements may have used one too. Put on one zero, their energies agreed within 0.13 meV per atom in nine of ten, but about one magnetic run in fifty ended in another state."}, "notes": ["A learned potential took the relaxation's first steps, and DFT finished it. No distortion of lower symmetry was looked for, except any that an order of spins or orbitals brings, so the crystal may be unstable against one.", "The hull is built from a list of measured and predicted phases of these elements, in the same method. Most of those were relaxed by a learned potential and then loosely by DFT, which in a few left the potential's cell as it was.", "A label such as O1 counts that element's sites, in the structure's order.", "The formation energy is relative to bcc Ba, hcp Zn and O₂ molecules.", "Our list of phases has no other structure of this formula, so none was compared.", "The gap of an oxide of Zn, Cd, In or tetravalent Sn in r²SCAN is often half the real one."], "structure": {"cell": {"a": 3.531, "b": 4.31, "c": 10.47}, "sites": [["Ba", "2a", 0, 0, 0], ["Zn", "4i", 0, 0, 0.3111], ["O", "2c", 0.5, 0.5, 0], ["O", "4j", 0.5, 0, 0.2146]], "relaxed_in": "r²SCAN", "before_relaxation": {"source": "a calculated one from the Alexandria database", "space_group": "Immm", "cell": {"a": 3.585, "b": 4.371, "c": 10.664}, "sites": [["Ba", "2a", 0, 0, 0], ["Zn", "4i", 0, 0, 0.3113], ["O", "2c", 0.5, 0.5, 0], ["O", "4j", 0.5, 0, 0.2137]]}}, "values": {"formation_energy_eV_per_atom": -2.031, "energy_above_hull_meV_per_atom": 23, "cohesive_energy_eV_per_atom": 4.28, "band_gap_eV": 2.11, "gap_is_direct": false, "least_direct_gap_eV": 2.64, "density_g_per_cm3": 6.59, "volume_Å3_per_atom": 13.28, "magnetic_order": "none", "dimensions_of_bonding": 3, "is_polar": false, "nearest_neighbours_Å": {"Zn–O": 1.98, "Ba–O": 2.79}, "neighbours": {"Ba": "8 O (4 at 2.79 and 4 at 2.86 Å) [BaO₈ cube; 4 more O at 3.68 Å]", "Zn": "5 O (1 at 1.98, 2 at 2.03 and 2 at 2.17 Å) [ZnO₅ trigonal bipyramid]", "O1": "2 Zn at 1.98 Å (180° apart) and 4 Ba at 2.79 Å", "O2": "4 Zn (2 at 2.03 and 2 at 2.17 Å) and 2 Ba at 2.86 Å"}, "shortest_distances_of_other_pairs_Å": {"Zn–Zn": 3.07, "Ba–Zn": 3.26, "Ba–Ba": 3.53}, "lowest_mixture_of_other_formulas": [{"formula": "BaZnO2", "space_group": "P3_121", "share_of_atoms": 0.667, "formation_energy_eV_per_atom": -2.263, "structure_is_from": "the Materials Project"}, {"formula": "ZnO", "space_group": "P6_3mc", "share_of_atoms": 0.333, "formation_energy_eV_per_atom": -1.636, "structure_is_from": "the Materials Project"}], "energy_above_that_mixture_meV_per_atom": 23}, "notes_on_the_results": {"notes": ["Through its 8 O, Ba shares faces with 2 Ba, edges with 2 Ba and 10 Zn, and corners with 4 Ba and 4 Zn. Through its 5 O, Zn shares edges with 5 Ba and 4 Zn, and corners with 2 Ba and 5 Zn (Zn–O–Zn 120 to 180°).", "The relaxed crystal is itself among the listed phases, one from Alexandria.", "No moments survive from a start with parallel spins.", "The band gap is indirect, from the zone-boundary point k = (0.5, 0.5, 0) to Γ. The least direct gap lies at Γ. Here k is in the reciprocal axes of the conventional cell."]}, "run_times": {"relaxation_and_ground_state": ["The learned potential PET-MAD, first guess at the structure, which DFT may not use (6 atoms): 13 s on 4 vCPUs (AMD EPYC).", "r²SCAN single point, 2 runs (6 atoms): 8 s (128 k-points, spin-polarised) and 9 s (480 k-points) on 4 vCPUs (Intel Xeon).", "r²SCAN relaxation (6 atoms, 128 k-points, 5 steps): 5 s on 4 vCPUs (AMD EPYC 9R45).", "r²SCAN single point with band energies, 2 runs (6 atoms, 128 k-points): 6 s (bands at 19 k-points) and 8 s (bands at 137 k-points) on 4 vCPUs (Intel Xeon 6975P-C).", "Together these used 3.3 vCPU-minutes."]}}